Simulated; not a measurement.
{"formula": "NaAsSe2", "space_group": "Pbca", "property": "relaxed structure and ground state", "method": {"name": "rVV10", "program": "VASP 6.6.1", "in_general": "The crystal is relaxed with density functional theory in VASP, a plane-wave PAW code, using rVV10, a nonlocal van der Waals functional, with spin. DFT starts from a learned potential's guess (PET-MAD or PET-OMat) where that lies near the starting structure, and from the starting structure too where the guess goes far. A few collinear magnetic orders are tried wherever a moment survives, and the relaxation keeps the starting symmetry unless such an order lowers it. All this is at 0 K, for perfectly ordered crystals, without zero-point energy, spin–orbit coupling or a Hubbard U. VASP gives the energies, forces and stresses, and our own optimiser moves the atoms and the cell, with the stress corrected for the finite cutoff."}, "values": {"volume_Å3_per_atom": 26.49, "density_g_per_cm3": 4.01, "formation_energy_eV_per_atom": -0.545, "band_gap_eV": 0.89, "least_direct_gap_eV": 0.93, "magnetic_order": "none"}, "structure": {"cell": {"a": 5.896, "b": 24.253, "c": 11.858}, "sites": [["Na", "8c", 0.2243, 0.2524, 0.1243], ["Na", "8c", 0.2392, 0.4972, 0.625], ["As", "8c", 0.2116, 0.6077, 0.8559], ["As", "8c", 0.2507, 0.1431, 0.3559], ["Se", "8c", 0.1794, 0.1264, 0.1462], ["Se", "8c", 0.2238, 0.2404, 0.3745], ["Se", "8c", 0.2173, 0.1238, 0.646], ["Se", "8c", 0.2399, 0.5105, 0.8752]], "relaxed_in": "rVV10", "starting_structure": "a measured one from the Crystallography Open Database", "before_relaxation": {"space_group": "Pbca", "cell": {"a": 5.83, "b": 24.27, "c": 11.82}, "sites": [["Na", "8c", 0.199, 0.2481, 0.1247], ["Na", "8c", 0.2401, 0.5007, 0.6266], ["As", "8c", 0.2122, 0.6122, 0.8565], ["As", "8c", 0.2252, 0.1385, 0.3559], ["Se", "8c", 0.1426, 0.1219, 0.1553], ["Se", "8c", 0.2031, 0.2331, 0.3734], ["Se", "8c", 0.2068, 0.1284, 0.6553], ["Se", "8c", 0.2405, 0.5182, 0.8761]]}}, "measured": ["Measured at an unlisted temperature: a = 5.830 Å, b = 24.270 Å and c = 11.820 Å (Eisenmann and Schäfer, Zeitschrift für anorganische und allgemeine Chemie 456, 87, 1979; COD 1527333). The relaxed volume is 1.4% larger. In the measured cell, the relaxed fractional coordinates put every atom within 0.27 Å of its measured place. One As atom's 3 nearest Se in the measured crystal lie at a mean of 2.41 Å, and in the relaxed one the same atoms lie at a mean of 2.50 Å. Either the calculation or the measurement may be at fault, since published coordinates are often much less sure than the cell."], "notes_on_the_results": {"notes": ["Relaxed NaAsSe₂: space group Pbca, 64 atoms in the primitive cell, 26.49 Å³ per atom, 4.01 g/cm³", "Neighbours: Na1 and Na2 have 6 Se at 2.96 to 3.09 Å [NaSe₆ octahedron, angles 79 to 103°]. As1 and As2 have 3 Se at 2.37 to 2.56 Å [AsSe₃ trigonal pyramid]. Se1 and Se3 have 2 As at 2.55 to 2.56 Å (98° apart) and 2 Na at 3.01 to 3.09 Å. Se2 and Se4 have 1 As at 2.37 to 2.38 Å and 4 Na at 2.96 to 2.98 Å.", "Formation energy: −0.545 eV per atom, from bcc Na (space group Im-3m), grey As (space group R-3m) and trigonal Se (space group P3_121).", "Magnetism: no moments survive from a start with parallel spins.", "Band gap (rVV10): 0.89 eV, indirect, from a point near k = (0.33, 0, 0) to Γ. The least direct gap is 0.93 eV, at Γ. Here k is in the reciprocal axes of the conventional cell."]}, "run_times": {"this_calculation": ["The learned potential PET-MAD, first guess at the structure, which DFT may not use (64 atoms): 12 s on 4 vCPUs (Intel Xeon).", "VASP, rVV10 single point, 2 runs (64 atoms): 8.1 min (12 k-points) and 16 min (6 k-points, spin-polarised, light settings) on 32 vCPUs (AMD EPYC).", "The learned potential PET-OMat, finite-difference Hessian to precondition DFT's relaxation, 2 runs (64 atoms): 14 to 17 s each on 4 vCPUs (AMD EPYC).", "VASP, rVV10 relaxation, 2 runs (64 atoms): 22 min (8 k-points, 4 steps) and 50 min (6 k-points, 6 steps) on 32 vCPUs (AMD EPYC).", "VASP, rVV10 single point with band energies (64 atoms, 12 k-points, bands at 67 k-points): 78 min on 32 vCPUs (AMD EPYC).", "Together these used 93 vCPU-hours."]}}